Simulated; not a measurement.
{"formula": "Ni2Pt", "space_group": "C2/m", "property": "band gap", "method": {"name": "HSE06, without phonons or spin–orbit coupling", "program": "dft", "known_error": "In our tests HSE06 closed several narrow gaps, of up to 0.3 eV, and an optical one of 0.75 eV. A zero can also be false where the real crystal has a lower symmetry."}, "notes": ["The remaining notes are on the crystal's structure and ground state.", "r²SCAN can give a metal moments that are too large, or that the real one lacks, and can choose the wrong order."], "structure": {"cell": {"a": 11.131, "b": 2.654, "c": 5.192, "beta": 104.52}, "sites": [["Ni", "4i", -0.0014, 0, 0.2329], ["Ni", "4i", 0.3389, 0, 0.9175], ["Pt", "4i", 0.3387, 0, 0.4083]], "relaxed_in": "r²SCAN", "starting_structure": "a calculated one from the Alexandria database"}, "values": {"band_gap_eV": 0.0}, "ground_state": {"method": "r²SCAN", "program": "dft", "energy_above_hull_meV_per_atom": 38, "band_gap_eV": 0.0, "band_gap_with_spin_orbit_eV": 0.0, "magnetic_order": "ferromagnetic"}, "notes_on_the_results": {"notes": ["Neither spin has a gap at the Fermi level in HSE06.", "The remaining notes are on the crystal's structure and ground state.", "Another structure of this formula, one from Alexandria in space group Cmcm, lies 31 meV per atom below the crystal."]}, "run_times": {"this_property": ["HSE06 single point with band energies (6 atoms, 200 k-points, bands at 14 k-points, spin-polarised): 58 s on 16 vCPUs (AMD EPYC).", "HSE06 single point (6 atoms, 200 k-points, spin-polarised): 57 s on 16 vCPUs (AMD EPYC).", "Together these used 31 vCPU-minutes."]}}